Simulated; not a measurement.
{"formula": "MgIrGe", "space_group": "P-62m", "property": "orbital make-up of the electronic states", "method": {"name": "r²SCAN, with Löwdin's projections of the states", "program": "our DFT code", "known_error": "In our tests on 61 crystals, our DFT code and VASP agreed within 0.05 eV on a centre and 1 point on a share nine times in ten, but another choice of orbitals often changes a share by 10 to 60% of itself, and typically moves a centre by 0.1 eV, or by 0.3 for an early metal's d and 0.7 for a metal's p."}, "notes": ["Our DFT code projects the states on free atoms' orbitals, made orthogonal by Löwdin's method, and our own script averages over energy, so counts and shares are approximate.", "A shell's centre is the mean energy of the middle 80% of its filled states, over all its element's atoms, and its marks are the means around their 10% and 90% points. Its count includes its share of the bonds, so a formally empty shell has one too.", "Energies are from the Fermi level, and states are counted down to −12 eV, or −17 for Ge 4s and Ge 4p. A shell may have gaps between its marks, so its centre is a mean and needn't be a level. Weight in a distant band can pull a mark far out, and the centre too.", "Densities of states are of both spins, and are converged to about 5%, except beside narrow peaks and in dips. Those at the Fermi level are averaged over about 0.1 eV, so beside a steep edge they take in its tail.", "The rest of the states lies in shells that aren't named, such as most elements' outer s, or in no orbital, as between the atoms. Most metals' empty p shells aren't projected on, so their neighbours' counts and shares take in part of that weight.", "These states are calculated without spin–orbit coupling, which would split Ir 5d."], "caution": "The crystal's structure or ground state is in some doubt; see the notes after the results.", "values": {"filled_shells": {"Ir 5d": {"electrons_per_atom": 8.3, "centre_eV": -3.06, "lower_mark_eV": -5.5, "upper_mark_eV": -1.3}, "Ge 4s": {"electrons_per_atom": 1.5, "centre_eV": -9.78, "lower_mark_eV": -11.3, "upper_mark_eV": -4.5}, "Ge 4p": {"electrons_per_atom": 3.4, "centre_eV": -4.1, "lower_mark_eV": -6.5, "upper_mark_eV": -0.9}}, "states_at_the_fermi_level_per_eV_per_atom": 0.27, "mean_states_per_eV_per_atom_in_ranges_from_the_fermi_level": {"−1.5 to 0 eV": 0.43, "−0.3 to 0 eV": 0.31, "0 to 0.3 eV": 0.31, "0 to 1.5 eV": 0.31}, "shares_at_the_fermi_level_percent": {"Ge 4p": 42, "Ir 5d": 41, "Ge 4s": 3, "the rest": 14}, "states_at_the_fermi_level_per_eV_per_atom_of_its_element": {"Ir 5d": 0.33, "Ge 4s": 0.025, "Ge 4p": 0.34}}, "structure": {"cell": {"a": 6.585, "c": 3.81}, "sites": [["Mg", "3f", 0.4109, 0, 0], ["Ir", "3g", 0.7457, 0, 0.5], ["Ge", "1a", 0, 0, 0], ["Ge", "2d", "1/3", "2/3", 0.5]], "relaxed_in": "r²SCAN", "starting_structure": "a calculated one from the Alexandria database"}, "ground_state": {"method": "r²SCAN", "program": "our DFT code", "energy_above_hull_meV_per_atom": 63, "magnetic_order": "none"}, "notes_on_the_results": {"notes": ["Within 1.5 eV of the Fermi level the density of states, per eV and atom and averaged over about 0.1 eV, is highest (0.65) at −1.20 eV. Within 1.5 eV of the Fermi level it is lowest (0.26) at +1.00 eV.", "The remaining notes are on the crystal's structure and ground state.", "The crystal lies 63 meV per atom above another structure of this formula, one from OQMD in space group Pnma."]}, "run_times": {"this_property": ["Our DFT code, r²SCAN single point with density of states (9 atoms, 324 k-points, 2,448-point k-mesh for the density of states): 34 s on 16 vCPUs (Intel Xeon)."]}}